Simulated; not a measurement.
{"formula": "CrPSe3S", "space_group": "C2/m", "property": "band gap", "method": {"name": "HSE06, without phonons or spin–orbit coupling", "program": "dft", "known_error": "In our tests on 44 magnetic insulators of 3d metals, HSE06 missed the measured gap, mostly an edge of absorption, by 0.7 eV on average, and was usually too wide."}, "notes": ["Whether the gap is direct is judged in the zone of the magnetic cell, which is twice as large as the crystal's primitive cell and folds its bands.", "HSE06 can open a false gap in a magnetic chalcogenide, pnictide or intermetallic compound of V, Cr, Fe, Co or Ni that is really a metal, or make a real gap far too wide: in one of our tests three times the measured one.", "The remaining notes are on the crystal's structure and ground state.", "r²SCAN+rVV10 can choose the wrong magnetic order, or give one to a crystal that really has none."], "values": {"band_gap_eV": 1.44, "gap_type": "direct", "least_direct_gap_eV": 1.44}, "structure": {"cell": {"a": 11.249, "b": 7.478, "c": 6.41, "beta": 92.38}, "sites": [["Cr", "4g", 0, 0.2486, 0], ["P", "4i", 0.2905, 0, 0.1606], ["Se", "4i", 0.3721, 0, 0.8448], ["Se", "8j", 0.1341, 0.2581, 0.696], ["S", "4i", 0.1052, 0, 0.1846]], "relaxed_in": "r²SCAN+rVV10", "starting_structure": "a calculated one from the Open Quantum Materials Database"}, "ground_state": {"method": "r²SCAN+rVV10", "program": "dft", "energy_above_hull_meV_per_atom": 12, "band_gap_eV": 0.79, "magnetic_order": "antiferromagnetic"}, "run_times": {"this_property": ["HSE06 single point with band energies (24 atoms, 18 k-points, bands at 6 k-points, spin-polarised): 60 s on 32 vCPUs (AMD EPYC)."]}}